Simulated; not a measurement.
{"formula": "Cs2AmBr6", "space_group": "P-3m1", "property": "magnetic ground state among collinear orders", "method": {"name": "r²SCAN+rVV10", "program": "dft", "known_error": "On compounds of Ce, Yb and the actinides in our tests, it told rightly whether a magnet has a net moment or is an antiferromagnet in 29 of 41, and gave moments to 30 of 43 that have no magnetic order."}, "notes": ["The moments are spins alone, and a site's is that within a sphere whose radius is about 0.4 of its atom's shortest bond.", "The values with spin–orbit coupling rest on a further run, with no atom moved and the spins started along c. All the others leave it out.", "Nearly all the compounds of Am from which the hull is built are copies of like elements' compounds, so a missing competing phase is likelier than usual.", "A partly filled 5f shell has several states in r²SCAN, and a calculation can end in one that is up to 0.1 eV per atom above the lowest, with another gap and another ranking of the magnetic orders. In our tests against measurement, r²SCAN bound trivalent americium too weakly, by about 0.8 eV for each Am atom, and tetravalent by 0.4. So it can make americium divalent where it really isn't.", "The moments on americium are the spins alone, without the orbital moment, which opposes the spin and is usually as large or larger. The real moments on americium, and their order, may be quite different, or they may vanish.", "r²SCAN puts the filled 5f levels of americium too high and the empty ones too low, so the real gap may be much wider than r²SCAN's, as it was by 1.5 to 2 eV in our tests of three dioxides."], "caution": "Some of these results are doubtful; see the notes after them.", "values": {"magnetic_order": "ferromagnetic", "kind_of_order_is_decided_in_this_method": false, "net_moment_μB_per_formula_unit": 5.0, "magnetisation_T": 0.18, "site_moments_μB": {"Am": 5.36, "Br": [-0.07, -0.1]}, "with_spin_orbit": {"sizes_of_spin_moments_μB": {"Am": 5.11}, "net_spin_moment_μB_per_formula_unit": 4.89}, "without_it_on_the_same_k_points": {"sizes_of_spin_moments_μB": {"Am": 5.36}, "net_spin_moment_μB_per_formula_unit": 5.0}, "list_of_orders_from_another_structure_or_filling": [{"order": "parallel spins", "energy_meV_per_magnetic_atom": 0}, {"order": "spins opposed in all of the Am–Am pairs at 6.30 Å, none at 7.68 Å and none at 7.74 Å", "energy_meV_per_magnetic_atom": 0.2}, {"order": "spins opposed in none of the Am–Am pairs at 6.30 Å, all at 7.68 Å and half at 7.74 Å", "energy_meV_per_magnetic_atom": 4.5}, {"order": "spins opposed in all of the Am–Am pairs at 6.30 Å, all at 7.68 Å and half at 7.74 Å", "energy_meV_per_magnetic_atom": 4.9}]}, "structure": {"cell": {"a": 7.716, "c": 6.305}, "sites": [["Cs", "2d", "1/3", "2/3", 0.2534], ["Am", "1a", 0, 0, 0], ["Br", "6i", 0.1711, 0.8289, 0.7552]], "relaxed_in": "r²SCAN+rVV10", "starting_structure": "a guess, made by putting other elements into another crystal's structure, with its cell estimated from like compounds, by learned potentials and a fit to DFT's volumes"}, "ground_state": {"method": "r²SCAN+rVV10", "program": "dft", "energy_above_hull_meV_per_atom": 11}, "notes_on_the_results": {"notes": ["Opposed spins lay about as low or lower in the rougher runs, and that order may not have been relaxed in the structure by which parallel spins then gained, so the kind of order isn't decided.", "By their coarse meshes of k-points, the list's energies can be several meV off.", "The runs in the list of orders had another structure, spin state or filling of the orbitals than the ground state, so their energies don't measure the coupling of its spins.", "Another structure of this formula, one built by analogy with a form of Cs₂NpBr₆, in space group Fm-3m, lies 8 meV per atom below the crystal.", "This is the lowest state found from 13 collinear starts. The list's distances and energies, per Am, are from rougher runs with fewer k-points, on one structure close to the final one. With the two compared states relaxed and with the full k-points, the best other state (spins opposed in half of the pairs at 6.30 Å, half at 7.68 Å and 3/4 at 7.74 Å) lies 4.5 meV per Am higher. The list leaves out further states, from +41 up.", "Parallel spins gain 56 meV per Am on leaving the crystal's symmetry, under which the electrons share a degenerate level's orbitals equally. That comes from filling some of those orbitals rather than others, together with the distortion, and mostly from the filling if the atoms hardly move.", "Spin–orbit coupling, which the search of orders leaves out, splits an f shell's levels by itself, so the real crystal may gain nothing by distorting.", "A distortion to a lower symmetry strains the crystal by up to 0.7% and shifts atoms by up to 0.04 Å, which is averaged out in the structure that is given. Before that averaging, Am has 6 Br (4 at 2.74 and 2 at 2.79 Å)."]}}